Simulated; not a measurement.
{"formula": "RbKAgBi", "space_group": "Amm2", "property": "effective masses", "method": {"name": "r²SCAN+rVV10 without spin–orbit coupling or phonons, as the bare bands' conductivity masses, averaged over each edge's carriers at 300 K", "program": "The DFT code and BoltzTraP2 26.3.1", "known_error": "Without spin–orbit coupling, masses in compounds of Tl, Pb, Bi, Po or At can be far off, and in our tests on two lead chalcogenides were about four times the measured ones or more."}, "notes": ["A carrier's mass is the harmonic mean over directions.", "The distance to the next band is the least at one k-point, among the states within 0.1 eV of the edge.", "Spin–orbit coupling on its heavy atoms can change the masses markedly.", "Coordinates of k are in the reciprocal axes of the conventional cell.", "The remaining notes are on the crystal's structure and ground state.", "The gap in r²SCAN+rVV10 is typically 20 to 30% too narrow, by our tests.", "With spin–orbit coupling a gap in r²SCAN+rVV10 is usually too narrow, so it needn't be nearer the real one than the gap without."], "values": {"electron_mass_mₑ": 0.23, "electron_masses_by_direction_mₑ": {"along c": 0.2, "along a": 0.21, "along b": 0.29}, "electron_density_of_states_mass_mₑ": 0.22, "effective_density_of_conduction_states_at_300_K_per_cm3": 2.5e+18, "conduction_bottom_at": "Γ", "distance_to_the_next_conduction_band_eV": 0.27, "hole_mass_mₑ": 2.5, "hole_masses_by_direction_mₑ": {"along a": 2.2, "along c": 2.4, "along b": 3.2}, "hole_density_of_states_mass_mₑ": 4.1, "effective_density_of_valence_states_at_300_K_per_cm3": 2.1e+20, "valence_top_at": "zone-boundary point k = (0, 1, 0)", "distance_to_the_next_valence_band_eV": 0.07}, "structure": {"cell": {"a": 6.416, "b": 10.816, "c": 8.462}, "sites": [["Rb", "4d", 0, 0.1727, 0], ["K", "4e", 0.5, 0.1708, 0.3057], ["Ag", "4c", 0.2485, 0, 0.6495], ["Bi", "2a", 0, 0, 0.3811], ["Bi", "2b", 0.5, 0, 0.916]], "relaxed_in": "r²SCAN+rVV10", "starting_structure": "a calculated one from the Open Quantum Materials Database"}, "ground_state": {"method": "r²SCAN+rVV10", "program": "dft", "energy_above_hull_meV_per_atom": 5, "magnetic_order": "none"}, "run_times": {"this_property": ["r²SCAN+rVV10 single point with band energies (8 atoms, 36 k-points, bands at 39 k-points): 18 s on 4 vCPUs (Intel Xeon).", "r²SCAN+rVV10 single point with band energies, 5 runs (8 atoms, 36 k-points): from 10 s (bands at 241 k-points) to 23 s (bands at 264 k-points) on 16 vCPUs, summing to 78 s.", "BoltzTraP2, band interpolation and Boltzmann transport (8 atoms, 6 bands, 603 irreducible k-points): 14 s on 4 vCPUs (Intel Xeon).", "Together these used 23 vCPU-minutes."]}}